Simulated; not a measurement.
{"formula": "ZnVO(SeO3)2", "space_group": "P2_1/c", "property": "electric field gradients and quadrupole couplings", "method": {"name": "r²SCAN+U (U = 1 eV on V)", "program": "dft", "known_error": "In our tests on 74 crystals, none a known magnet or with a U, 83 quadrupole couplings lay typically 10% from the measured ones, but small ones can be far off, and in four salts with nearly degenerate d orbitals Fe's Mössbauer splittings were mostly 1.6 to 3 times too large."}, "notes": ["The gradients are for atoms at rest. Vzz is the tensor's principal value of largest size. A coupling is the size of eQVzz/h, for the isotope's tabulated quadrupole moment Q (Stone, IAEA, INDC(NDS)-0833, 2021). A site's number counts its element's sites in the structure's order.", "The gradients are those of the magnetic state, whose order, uneven filling of the orbitals or slight distortion can give a site a gradient or an asymmetry that the structure's symmetry forbids. Where it makes a site's atoms differ, the largest is given. An NQR line leaves out the hyperfine field of that order, which would split it.", "The remaining notes are on the crystal's structure and ground state.", "r²SCAN+U can choose the wrong magnetic order, or give one to a crystal that really has none.", "A U can give moments to a compound with one d electron that really has none, as it does the metal SrVO₃, and VO₂, whose ions really pair."], "caution": "Some of these results are doubtful; see the notes after them.", "structure": {"cell": {"a": 7.444, "b": 12.549, "c": 7.749, "beta": 120.95}, "sites": [["Zn", "4e", 0.2148, 0.008, 0.0108], ["V", "4e", 0.4652, 0.7457, 0.223], ["Se", "4e", 0.0343, 0.2324, 0.1072], ["Se", "4e", 0.3402, 0.0103, 0.659], ["O", "4e", 0.0297, 0.0952, 0.0731], ["O", "4e", 0.1643, 0.7264, 0.1207], ["O", "4e", 0.185, 0.0362, 0.7499], ["O", "4e", 0.2346, 0.2353, 0.572], ["O", "4e", 0.4418, 0.5953, 0.7142], ["O", "4e", 0.4689, 0.7307, 0.0174], ["O", "4e", 0.4992, 0.5926, 0.3094]], "relaxed_in": "r²SCAN+U (U = 1 eV on V)", "starting_structure": "a measured one from the Crystallography Open Database"}, "values": {"sites": {"Zn": {"Vzz_1e21_V_per_m2": 2.21, "asymmetry": 0.61, "isotope": "67Zn", "quadrupole_coupling_size_MHz": 6.52, "highest_NQR_line_MHz": 1.84}, "V": {"Vzz_1e21_V_per_m2": 5.5, "asymmetry": 0.46, "Vzz_axis": "towards a neighbouring O", "isotope": "51V", "quadrupole_coupling_size_MHz": 6.91, "highest_NQR_line_MHz": 1.45}, "Se1": {"Vzz_1e21_V_per_m2": -35.3, "asymmetry": 0.19}, "Se2": {"Vzz_1e21_V_per_m2": -35.9, "asymmetry": 0.09}, "O1": {"Vzz_1e21_V_per_m2": 13.2, "asymmetry": 0.6, "isotope": "17O", "quadrupole_coupling_size_MHz": 8.18, "highest_NQR_line_MHz": 2.31}, "O2": {"Vzz_1e21_V_per_m2": 13.3, "asymmetry": 0.33, "isotope": "17O", "quadrupole_coupling_size_MHz": 8.24, "highest_NQR_line_MHz": 2.42}, "O3": {"Vzz_1e21_V_per_m2": 14.4, "asymmetry": 0.13, "isotope": "17O", "quadrupole_coupling_size_MHz": 8.94, "highest_NQR_line_MHz": 2.67}, "O4": {"Vzz_1e21_V_per_m2": 13.7, "asymmetry": 0.33, "isotope": "17O", "quadrupole_coupling_size_MHz": 8.49, "highest_NQR_line_MHz": 2.5}, "O5": {"Vzz_1e21_V_per_m2": 13.3, "asymmetry": 0.56, "isotope": "17O", "quadrupole_coupling_size_MHz": 8.25, "highest_NQR_line_MHz": 2.35}, "O6": {"Vzz_1e21_V_per_m2": -1.01, "asymmetry": 0.97, "isotope": "17O", "quadrupole_coupling_size_MHz": 0.624, "highest_NQR_line_MHz": 0.166}, "O7": {"Vzz_1e21_V_per_m2": 13.5, "asymmetry": 0.48, "isotope": "17O", "quadrupole_coupling_size_MHz": 8.37, "highest_NQR_line_MHz": 2.41}}}, "ground_state": {"method": "r²SCAN+U", "program": "dft", "energy_above_hull_meV_per_atom": 0, "magnetic_order": "ferrimagnetic", "kind_of_order_is_decided_in_this_method": false}, "notes_on_the_results": {"notes": ["By Löwdin's projections, V's d orbitals hold 3.21 electrons, and dxy + dx²−y² − (dxz + dyz)/2 − dz² is +0.37, with z along the axis of Vzz. These counts move charge from anions to cations, so they compare only between sites with like neighbours, and to about 0.03 electron. A positive imbalance makes Vzz more positive, but uneven p orbitals, which aren't counted, often outweigh it.", "Where the asymmetry is near 1, Vzz's sign and axis say little.", "The remaining notes are on the crystal's structure and ground state.", "The magnetic order is undecided, since the lowest states are too close to rank with confidence.", "The gap depends on the order: in r²SCAN+U and on the same k-points, another state, with opposed spins and no net moment, has a gap that is 0.09 eV wider.", "The electrons with a U may settle in several states, and this is the lowest that a search found in this cell."]}, "run_times": {"this_property": ["r²SCAN+U single point with electric field gradients (44 atoms, 90 k-points, spin-polarised): 5.0 min on 16 vCPUs (AMD EPYC).", "r²SCAN+U single point (44 atoms, 90 k-points, spin-polarised): 5.1 min on 16 vCPUs (AMD EPYC).", "Together these used 2.7 vCPU-hours."]}}